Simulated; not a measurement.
{"formula": "BaMgO2", "space_group": "Cmcm", "property": "point defect", "of": {"defect": "interstitial Mg"}, "method": {"name": "HSE06 supercell at one k-point, with the atoms held where r²SCAN left them after a search in PBEsol, and corrected for its size", "program": "VASP 6.6.1, with our DFT code for the band gap and the permittivities, and pydefect 0.10.1 for the correction"}, "notes": ["Charges from +2 to 0 were calculated, in a supercell of 48 atoms whose images lie 10.0 Å apart. There, at one mean-value k-point, away from Γ, VASP relaxed six defect structures with PBEsol, and then, with r²SCAN, the best at each charge that the defect held. A relaxation stops, often at its first step in the second functional, once it is predicted to gain under 4 meV more in the first or 8 meV in the second, and that gain is counted. One that runs out of steps may have up to 50 meV left. The size correction (after Kumagai and Oba) uses a static permittivity of 13 to 21 by axis.", "Only its likeliest places were calculated, so a lower one may have been missed. Only the nearest neighbours are listed, so longer bonds may be left out.", "The remaining notes are on the crystal's structure and ground state.", "The gap in r²SCAN is typically 20 to 30% too narrow, by our tests."], "caution": "Some of these results are doubtful; see the notes after them.", "values": {"host_band_gap_eV": 4.68, "stable_charges": [2, 1, 0], "further_charges_may_be_stable": true, "transition_levels": [{"charges": "+2/+1", "above_valence_band_eV": null, "below_conduction_band_eV": null}, {"charges": "+1/0", "above_valence_band_eV": null, "below_conduction_band_eV": null}]}, "structure": {"cell": {"a": 3.484, "b": 12.075, "c": 5.985}, "sites": [["Ba", "4c", 0, 0.3717, 0.25], ["Mg", "4c", 0, 0.1039, 0.25], ["O", "4a", 0, 0, 0], ["O", "4c", 0, 0.6887, 0.25]], "relaxed_in": "r²SCAN", "starting_structure": "a calculated one from the Open Quantum Materials Database"}, "ground_state": {"method": "r²SCAN", "program": "our DFT code", "energy_above_hull_meV_per_atom": 72, "magnetic_order": "none"}, "notes_on_the_results": {"notes": ["VASP then ran HSE06 on three of the defect's structures and on the perfect cell, with the atoms held. Those are the states that were stable in r²SCAN or might become so, and the hybrid hasn't tested any other charge. The valence-band top is the perfect cell's highest level, moved by r²SCAN's step from its k-point to the true top, and the gap of 4.7 eV is HSE06's by our DFT code.", "A carrier is widely spread in the hybrid. In so small a cell its exchange with itself and the size correction then make its level too deep, so that isn't settled.", "As the Fermi level rises through the gap, the defect's charge goes from +2 to +1, then 0. (+2/+1) isn't settled, and came out 4.09 eV above the valence-band top and 0.60 eV below the conduction-band bottom. (+1/0) isn't settled, and came out 4.40 eV above the valence-band top and 0.28 eV below the conduction-band bottom. No negative state was found to be stable in the gap.", "Counting from the valence-band top, the study from r²SCAN's energies, in the same gap, has (+2/+1) at 4.31 eV; (+1/0) at 4.61 eV.", "At a charge of +2, it has 5 O at 1.93 to 2.12 Å and 2 Mg at 2.29 Å. At a charge of +1, with one unpaired electron and 56% of the atoms' spin on three Ba, it has 5 O at 1.92 to 2.11 Å and 2 Mg at 2.30 Å. At a charge of 0, it has 5 O at 1.91 to 2.11 Å and 2 Mg at 2.32 Å.", "At a charge of +1 and 0 a carrier has a wide orbital, which in so small a cell gains up to 0.17 eV too much by exchange with itself, so it may be bound that much less.", "No run was made at a negative charge, since the search stops where PBEsol shows no level of the defect's own for more electrons, so such a state isn't ruled out.", "HSE06 often makes so wide a gap too narrow, by a few tenths of an eV or, in the widest, by over 2 eV, so levels may lie further from one edge or both than is given, and one just inside the true gap may be missed.", "The remaining notes are on the crystal's structure and ground state.", "The crystal's relaxation began in space group Pnma with 16 atoms in the primitive cell, and ended within 0.03 Å of the higher symmetry of space group Cmcm.", "Another structure of this formula, one from the Materials Project in space group P3_121, lies 17 meV per atom below the crystal."], "on_the_method": {"known_error": "This sort of defect wasn't checked systematically, but donors' levels deeper than 0.1 eV were 0.3 eV from measured ones on average, and anion vacancies' 0.5 eV."}}, "run_times": {"this_property": ["Our DFT code, r²SCAN single point (8 atoms, 80 k-points): 7 s on 4 vCPUs (Intel Xeon).", "Our DFT code, HSE06 single point with band energies (8 atoms, 48 k-points, bands at 1 k-point): 15 s on 16 vCPUs (Intel Xeon).", "Our DFT code, r²SCAN single point with band energies (8 atoms, 162 k-points, bands at 4 k-points): 9 s on 4 vCPUs (Intel Xeon).", "Our DFT code, r²SCAN DFPT Γ-point phonons, permittivity and Born charges with their ground state (8 atoms, 80 k-points, further k-points of its own for the field's response): 12 s on 16 vCPUs (AMD EPYC).", "pydefect, finite-size charge corrections, 9 runs: 1 to 3 s each on 4 vCPUs (AMD EPYC), summing to 16 s.", "Its runs, timed or not, include those on the perfect crystal, and the semilocal search for the defect's structures."]}}